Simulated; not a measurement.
{"formula": "ZnGeAsP", "space_group": "Cc", "property": "point defect", "of": {"defect": "C on As's site"}, "method": {"name": "DD-RSH-CAM supercell at one k-point, with the atoms held where r²SCAN left them after a search in PBEsol, and corrected for its size", "program": "VASP 6.6.1, with our DFT code for the band gap and the permittivities, and pydefect 0.10.1 for the correction", "known_error": "Four deep acceptors' levels were 0.4 to 1.2 eV deeper than measured."}, "notes": ["Charges from +1 to −1 were calculated, in a supercell of 48 atoms whose images lie 10.3 Å apart. There, at one mean-value k-point, away from Γ, VASP relaxed ten defect structures with PBEsol, and then, with r²SCAN, the best at each charge that the defect held. A relaxation stops, often at its first step in the second functional, once it is predicted to gain under 4 meV more in the first or 8 meV in the second, and that gain is counted. One that runs out of steps may have up to 50 meV left. The size correction (after Kumagai and Oba) uses a static permittivity of 13.3 to 13.7 by axis.", "Only the nearest neighbours are listed, so longer bonds may be left out.", "A shallow level's depth isn't the hybrid's own, since the model takes its mass and permittivity from the study in r²SCAN.", "The remaining notes are on the crystal's structure and ground state.", "The gap in r²SCAN is typically 20 to 30% too narrow, by our tests."], "caution": "Some of these results are doubtful; see the notes after them.", "values": {"host_band_gap_eV": 1.69, "stable_charges": [0, -1], "transition_levels": [{"charges": "0/-1", "above_valence_band_eV": 0.03, "below_conduction_band_eV": 1.66, "kind": "shallow acceptor"}]}, "structure": {"cell": {"a": 7.87, "b": 7.863, "c": 6.72, "beta": 125.5}, "sites": [["Zn", "4a", 0, 0.1345, 0], ["Ge", "4a", 0.0136, 0.3798, 0.5001], ["As", "4a", 0.1341, 0.1245, 0.7501], ["P", "4a", 0.1317, 0.3781, 0.2505]], "relaxed_in": "r²SCAN", "starting_structure": "a calculated one from the Open Quantum Materials Database"}, "ground_state": {"method": "r²SCAN", "program": "our DFT code", "energy_above_hull_meV_per_atom": 3, "magnetic_order": "none"}, "notes_on_the_results": {"notes": ["VASP then ran DD-RSH-CAM on two of the defect's structures and on the perfect cell, with the atoms held. Those are the states that were stable in r²SCAN or might become so, and the hybrid hasn't tested any other charge. The valence-band top is the perfect cell's highest level, moved by r²SCAN's step from its k-point to the true top, and the gap of 1.7 eV is DD-RSH-CAM's by our DFT code. DD-RSH-CAM's share of exact exchange falls from 100% at short range to 8% at long range, which is the inverse of the crystal's electronic permittivity, and is half way between at 0.4 Å.", "As the Fermi level rises through the gap, the defect's charge goes from 0 to −1. (0/−1) is shallow: no deeper state of its hole was found, and a hydrogen-like model with a calculated band mass of 0.34 free-electron masses binds it by roughly 0.025 eV. No positive state was found to be stable in the gap.", "Counting from the valence-band top, the study from r²SCAN's energies, in HSE06's gap of 1.6 eV, has (0/−1) shallow, about 0.025 eV from the valence-band top by a hydrogen-like model.", "At a charge of −1, it has 2 Ge at 2.00 Å and 2 Zn at 2.08 Å, where As had 2 Ge at 2.43 Å and 2 Zn at 2.45 Å.", "In DD-RSH-CAM some of the charge is in a band at a charge of 0, so that state is left out.", "These further numbers aren't settled. A state at a charge of 0 isn't counted, since some of the charge is in a band. If it is counted, then by DD-RSH-CAM's own states, at 0 and −1, (0/−1) lies 0.05 eV above the valence-band top. The energy of so spread a hole depends on the cell. At its one k-point, the perfect crystal's highest filled level lies 0.24 eV below the valence-band top, and the hole gains up to 0.16 eV by exchange with itself."]}, "run_times": {"this_property": ["Our DFT code, r²SCAN DFPT permittivity and Born charges with their ground state (8 atoms, 128 k-points, 432-point k-mesh for the density and further k-points of its own for the field's response): 69 s on 16 vCPUs (AMD EPYC).", "Our DFT code, RPA@r²SCAN dielectric matrix at one q-point with its ground state (8 atoms, 4 k-points, 706 empty bands, 150 eV screening cutoff): 11 s on 16 vCPUs (AMD EPYC).", "Our DFT code, DD-RSH-CAM single point (8 atoms, 100 k-points): 56 s on 16 vCPUs (AMD EPYC).", "Our DFT code, DD-RSH-CAM's screened stand-in single point with band energies (8 atoms, 100 k-points, bands at 3 k-points): 81 s on 16 vCPUs (AMD EPYC).", "Our DFT code, r²SCAN single point (8 atoms, 60 k-points): 8 s on 4 vCPUs (AMD EPYC).", "Our DFT code, HSE06 single point with band energies (8 atoms, 100 k-points, bands at 3 k-points): 98 s on 16 vCPUs (AMD EPYC).", "Our DFT code, r²SCAN single point with band energies (8 atoms, 128 k-points, bands at 4 k-points): 13 s on 4 vCPUs (AMD EPYC).", "Our DFT code, r²SCAN DFPT Γ-point phonons, permittivity and Born charges with their ground state (8 atoms, 128 k-points, 432-point k-mesh for the density and further k-points of its own for the field's response): 1.7 min on 16 vCPUs (AMD EPYC).", "pydefect, finite-size charge corrections, 10 runs: 2 to 4 s each on 4 vCPUs (AMD EPYC), summing to 24 s.", "Its runs, timed or not, include those on the perfect crystal, and the semilocal search for the defect's structures."]}}